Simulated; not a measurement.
{"formula": "Ba2GaPuS5", "space_group": "Cmc2_1", "property": "Bader charges", "method": {"name": "r²SCAN+rVV10, with Bader's analysis of the density", "program": "our DFT code", "known_error": "In our tests on over 100 crystals, our DFT code's and VASP's mean charges of an element differed by 0.01 e in the median, and by about 0.3 e at most, in perchlorates, where our DFT code's match a calculation with all the electrons."}, "notes": ["Sites are numbered by element in the order of the structure's list, and are given only where an element's atoms differ by 0.05 e or more.", "A Bader charge is not an oxidation state: in a salt it's usually smaller, and in an alloy it also counts how the atoms share the space.", "Our own script averages the atoms' charges, and gives any maximum of the density on a bond between two like atoms of a non-metal or metalloid to those atoms.", "The values leave out spin–orbit coupling.", "The remaining notes are on the crystal's structure and ground state.", "A partly filled 5f shell has several states in r²SCAN, and a calculation can end in one that is up to 0.1 eV per atom above the lowest, with another gap and another ranking of the magnetic orders.", "r²SCAN puts the filled 5f levels of plutonium too high and the empty ones too low, so the real gap may be much wider than r²SCAN's.", "The ground state's band edges weren't searched for again with spin–orbit coupling, so its gap with that may be too wide. The ground state's two gaps alone don't show whether spin–orbit coupling has inverted the bands.", "With spin–orbit coupling a gap in r²SCAN+rVV10 is usually too narrow, unless the bands are inverted, so it needn't be nearer the real one than the gap without.", "r²SCAN+rVV10 can choose the wrong magnetic order, or give one to a crystal that really has none."], "caution": "The crystal's structure or ground state is in some doubt; see the notes after the results.", "values": {"mean_charges_e": {"Ba": 1.49, "Ga": 1.25, "Pu": 1.8, "S": -1.21}, "charges_of_unlike_sites_e": {"S1": -1.04, "S2": -1.3, "S3": -1.21, "S4": -1.33, "S5": -1.16}, "mean_basin_volumes_Å3": {"Ba": 26.0, "Ga": 13.0, "Pu": 20.4, "S": 30.6}}, "structure": {"cell": {"a": 4.094, "b": 18.024, "c": 12.912}, "sites": [["Ba", "4a", 0, 0.1173, 0], ["Ba", "4a", 0, 0.1289, 0.3538], ["Ga", "4a", 0, 0.4454, 0.2609], ["Pu", "4a", 0, 0.2002, 0.6571], ["S", "4a", 0, 0.0377, 0.6657], ["S", "4a", 0, 0.2967, 0.015], ["S", "4a", 0, 0.3207, 0.3086], ["S", "4a", 0, 0.3485, 0.6744], ["S", "4a", 0, 0.4961, 0.9119]], "relaxed_in": "r²SCAN+rVV10", "starting_structure": "a calculated one from the Alexandria database"}, "ground_state": {"method": "r²SCAN+rVV10", "program": "our DFT code", "energy_above_hull_meV_per_atom": 25, "magnetic_order": "antiferromagnetic", "kind_of_order_is_decided_in_this_method": false}, "notes_on_the_results": {"notes": ["The remaining notes are on the crystal's structure and ground state.", "The ground state's moments on plutonium are the spins alone, without the orbital moments that spin–orbit coupling brings. The real moments on plutonium, and their order, may be quite different, or they may vanish."]}, "run_times": {"this_property": ["Our DFT code, r²SCAN+rVV10 single point with Bader charges (36 atoms, 40 k-points, spin-polarised): 22 min on 16 vCPUs (Intel Xeon)."]}}